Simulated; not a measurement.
{"formula": "Tl4Ta2Se11", "space_group": "P-1", "property": "effective masses", "method": {"name": "r²SCAN+rVV10 without spin–orbit coupling or phonons, as the bare bands' conductivity masses, averaged over each edge's carriers at 300 K", "program": "The DFT code and BoltzTraP2 26.3.1", "known_error": "In our tests against HSE06 with spin–orbit coupling, r²SCAN's mean masses were 8% off for the electrons of 12 semiconductors and 13% off for the holes of nine, which were mostly too light."}, "notes": ["A carrier's mass is the harmonic mean over directions.", "The distance to the next band is the least at one k-point, among the states within 0.1 eV of the edge.", "Spin–orbit coupling on its heavy atoms can change the masses markedly.", "Coordinates of k are in the reciprocal axes of the conventional cell.", "The remaining notes are on the crystal's structure and ground state.", "Without spin–orbit coupling, a narrow gap in r²SCAN+rVV10 of a compound of Sb, Te, Hg or Tl can be too wide as well as too narrow."], "values": {"electron_mass_mₑ": 1.9, "electron_masses_by_direction_mₑ": {"at 10° from [110]": 1.0, "at 12° from [10−1]": 2.6, "at 13° from [1−11]": 4.1}, "electron_density_of_states_mass_mₑ": 4.2, "effective_density_of_conduction_states_at_300_K_per_cm3": 2.2e+20, "conduction_bottom_at": "near k = (0.25, 0.55, 0.41)", "distance_to_the_next_conduction_band_eV": 0.0, "hole_mass_mₑ": 2.0, "hole_masses_by_direction_mₑ": {"at 19° from [11−1]": 1.2, "at 16° from [1−10]": 2.0, "at 7° from [111]": 5.3}, "hole_density_of_states_mass_mₑ": 2.9, "effective_density_of_valence_states_at_300_K_per_cm3": 1.3e+20, "valence_top_at": "near k = (−0.06, 0.42, 0.29)", "distance_to_the_next_valence_band_eV": 0.01}, "structure": {"cell": {"a": 7.945, "b": 9.168, "c": 13.774, "alpha": 73.03, "beta": 89.31, "gamma": 85.92}, "sites": [["Tl", "2i", 0.0087, 0.2796, 0.3867], ["Tl", "2i", 0.256, 0.5888, 0.919], ["Tl", "2i", 0.2882, 0.0211, 0.9284], ["Tl", "2i", 0.4422, 0.2389, 0.5151], ["Ta", "2i", 0.1618, 0.8915, 0.3106], ["Ta", "2i", 0.3791, 0.6305, 0.1986], ["Se", "2i", 0.0497, 0.3107, 0.6186], ["Se", "2i", 0.0974, 0.5517, 0.1499], ["Se", "2i", 0.1061, 0.9237, 0.7461], ["Se", "2i", 0.1065, 0.8179, 0.128], ["Se", "2i", 0.1483, 0.1463, 0.1659], ["Se", "2i", 0.2289, 0.9624, 0.4615], ["Se", "2i", 0.2378, 0.5962, 0.3915], ["Se", "2i", 0.374, 0.5108, 0.6837], ["Se", "2i", 0.4483, 0.3378, 0.253], ["Se", "2i", 0.4739, 0.8696, 0.2507], ["Se", "2i", 0.4779, 0.2929, 0.9651]], "relaxed_in": "r²SCAN+rVV10", "starting_structure": "a measured one from the Crystallography Open Database"}, "ground_state": {"method": "r²SCAN+rVV10", "program": "dft", "energy_above_hull_meV_per_atom": 0, "magnetic_order": "none"}, "run_times": {"this_property": ["r²SCAN+rVV10 single point with band energies, 7 runs (34 atoms, 18 k-points): from 9 s (bands at 1 k-point) to 1.9 min (bands at 320 k-points) on 16 vCPUs, summing to 8.8 min.", "BoltzTraP2, band interpolation and Boltzmann transport (34 atoms, 12 bands, 563 irreducible k-points): 26 s on 4 vCPUs (AMD EPYC).", "Together these used 2.4 vCPU-hours."]}}